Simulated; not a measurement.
{"formula": "MoSe2", "space_group": "P6_3/mmc", "property": "the electronic and static permittivities, Born charges and optical vibrations at Γ", "method": {"name": "a repeat of the dielectric response, starting from the crystal as relaxed in r²SCAN+rVV10", "program": "VASP 6.6.1", "the_first_calculation_was_run_in": "r²SCAN+rVV10", "as_run": ["The repeat took the electronic permittivity from our DFT code, so it doesn't test that."], "by_quantity": ["static permittivity: r²SCAN+rVV10; with our DFT code's ε∞"], "the_first_calculation_in_general": "Perturbation theory gives the electronic permittivity and, except in most magnets, the Born charges. Where it can't take the ground state's functional, another stands in. Harmonic vibrations give the ions' part. Against measurements, r²SCAN's electronic permittivity was typically 5% off (HSE06's 2%), at worst 31% high or 66% low, and the top frequency 3%. Across 120 crystals, r²SCAN's static permittivity was typically 4% off below 20, and 21% above. Our DFT code gives the electrons' response and force constants. A repeat uses VASP. Our own scripts take slopes where runs give only forces or Berry phases, impose symmetry and sum rules, find the modes, and apply Gonze and Lee's formulas."}, "notes": ["The repeat took the electronic permittivity from our DFT code, so it doesn't test that."], "values": {"static_permittivity": "13.2 (with our DFT code's ε∞)", "lowest_optical_vibration_at_Γ_in_cm⁻¹": 25, "highest_vibration_at_Γ_without_the_longitudinal_shift_in_cm⁻¹": 356, "highest_vibration_at_Γ_with_the_longitudinal_shift_in_cm⁻¹": 356}, "structure": {"cell": {"a": 3.305, "c": 13.092}, "sites": [["Mo", "2c", "1/3", "2/3", 0.25], ["Se", "4f", "1/3", "2/3", 0.6234]], "relaxed_in": "r²SCAN+rVV10", "starting_structure": "a calculated one from the Materials Project"}, "notes_on_the_results": {"notes": ["The electronic permittivity wasn't repeated. The second code's response to finite fields didn't converge.", "VASP calculated the Born charges from Berry phases, and the vibrations at Γ from displacements, in r²SCAN+rVV10, for the crystal as our DFT code relaxed it.", "Born charges in e, as means over directions: Mo −1.32 (principal values −1.59, −1.59 and −0.77), Se +0.66 (principal values +0.38, +0.80 and +0.80).", "Optical vibrations at Γ, without the longitudinal shift, in cm⁻¹: 25 (×2), 43, 168 (×2), 170 (×2), 244, 248, 287 (×2), 287* (×2), 353*, 356. Those marked * are infrared-active. The lowest one's kinetic energy is 62% Se and 38% Mo, and the highest one's 62% Mo and 38% Se. With our DFT code's electronic permittivity, the highest frequency with the field of a long polar wave is 356 cm⁻¹.", "With our DFT code's electronic part, whose mean is 12.90, VASP's charges and vibrations give a static permittivity of 16.4 in the plane of a and b and 6.83 along c, with a mean of 13.2. The polar vibrations' mean frequency, weighted by what each adds and taken over inverse squares, is 290 cm⁻¹."]}, "run_times": {"this_calculation": ["VASP, r²SCAN+rVV10 finite-field permittivity and Born charges with their ground state, with its SCF unconverged (6 atoms, 300 k-points): 7.5 h on 16 vCPUs (AMD EPYC).", "VASP, r²SCAN+rVV10 single point with Berry-phase polarisation, 5 runs (6 atoms, 363 k-points): 71 s to 4.3 min each on 16 vCPUs, summing to 13 min.", "VASP, r²SCAN+rVV10 forces in one displaced cell for Γ phonons, 4 runs (6 atoms, 300 k-points): 87 s to 2.2 min each on 16 vCPUs, summing to 7.2 min.", "Together these used 125 vCPU-hours."]}}